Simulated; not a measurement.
{"formula": "V2I3Br", "space_group": "C2/m", "property": "refractive index and optical absorption", "method": {"name": "r²SCAN+U+rVV10 by independent particles, moved to HSE06's gap, without excitons, local fields, phonons or spin–orbit coupling", "program": "dft", "known_error": "We have no test on magnets, and in our tests on 54 other crystals with direct gaps over 1.2 eV, it missed the refractive index measured below the gap by 3% on average."}, "notes": ["In a magnet one shift for all transitions is crude, and those within an ion's own shell, which colour many such crystals, are missing. Local fields would lower the index and the absorption most for light polarised perpendicular to its layers. In our tests on four layered semiconductors, that index less the one within the layers was 0.2 to 0.6 too high, so a large birefringence may be half the real one, and a small one many times too small or of the wrong sign. If p, d or f levels of I form a band edge, spin–orbit coupling mixes them, which can brighten a weak or forbidden transition, though not one that parity forbids, and can shrink the spread between polarisations.", "The onsets share the error of HSE06's gap. In our tests on 44 magnetic insulators of 3d metals, HSE06 missed the measured gap, mostly an edge of absorption, by 0.7 eV on average, and was usually too wide.", "The remaining notes are on the crystal's structure and ground state.", "In our tests on five chlorides and bromides, the gap in r²SCAN with a U was up to 1.5 eV too narrow.", "r²SCAN+U+rVV10 can choose the wrong magnetic order, or give one to a crystal that really has none."], "caution": "The crystal's structure or ground state is in some doubt; see the notes after the results.", "values": {"refractive_index_at_long_wavelengths": 2.1, "electronic_permittivity": 4.39, "refractive_index_at_589_nm": 2.16, "refractive_index_at_589_nm_by_polarisation": {"perpendicular to the bc plane": 2.11, "along c": 2.19, "along b": 2.19}, "birefringence_at_long_wavelengths": 0.072, "birefringence_at_589_nm": 0.085, "abbe_number": 22, "onset_of_direct_absorption_at_1_per_μm_eV": 3.77, "onset_above_band_gap_eV": 0.11, "onset_of_direct_absorption_at_10_per_μm_eV": 4.21, "direct_absorption_at_589_nm_per_μm": 0, "efficiency_of_an_ideal_solar_cell_0.5_μm_thick_by_direct_absorption_percent": 0.3}, "structure": {"cell": {"a": 17.616, "b": 4.032, "c": 13.751, "beta": 129.77}, "sites": [["V", "4i", 0.2484, 0, 0.1286], ["V", "4i", 0.2528, 0, 0.6287], ["I", "4i", 0.1228, 0, 0.1903], ["I", "4i", 0.3719, 0, 0.5523], ["I", "4i", 0.3697, 0, 0.0595], ["Br", "4i", 0.1472, 0, 0.7064]], "relaxed_in": "r²SCAN+U+rVV10 (U = 1 eV on V)", "starting_structure": "a guess, made by putting other elements into another crystal's structure, and relaxing or resizing it with learned potentials"}, "ground_state": {"method": "r²SCAN+U+rVV10", "program": "dft", "energy_above_hull_meV_per_atom": 12, "magnetic_order": "antiferromagnetic", "kind_of_order_is_decided_in_this_method": false}, "notes_on_the_results": {"notes": ["Every transition is moved up by 0.93 eV, which makes the least direct gap 3.73 eV, as in HSE06. The band gap in HSE06 is 3.66 eV, and without phonons nothing is absorbed between the two.", "The transition across r²SCAN+U+rVV10's least direct gap is weak: its Kane energy 2|p|²/m is 0.06 eV, as a mean over polarisations. The first transition at that point whose mean Kane energy is 1 eV or more lies 1.67 eV higher.", "Some polarisation reaches 1 per μm at 3.73 eV, and at 3.88 eV all of them do, a spread of 0.14 eV. The first polarisation lies nearly perpendicular to the ab plane and the last along b, 90° apart.", "Up to 11 eV, the mean ε₂, smoothed by 0.1 eV, has peaks of 1.1 at 4.2 eV, 6.2 at 6.9 eV and 7.4 at 9.2 eV.", "The remaining notes are on the crystal's structure and ground state.", "The magnetic order is undecided, since the lowest states are too close to rank with confidence."]}, "run_times": {"this_property": ["HSE06 single point with band energies (24 atoms, 12 k-points, bands at 6 k-points, spin-polarised): 74 s on 32 vCPUs (Intel Xeon).", "r²SCAN+U+rVV10 single point with independent-particle optics (24 atoms, 80 k-points, 40-point k-mesh for the optics, 338 bands, k·p interpolation between the k-points, spin-polarised): 9.4 min on 16 vCPUs (Intel Xeon).", "r²SCAN+U+rVV10 single point with independent-particle optics (24 atoms, 80 k-points, 1 k-point for the optics, 94 empty bands, spin-polarised): 2.5 min on 16 vCPUs (Intel Xeon).", "Together these used 3.8 vCPU-hours."]}}